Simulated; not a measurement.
{"formula": "Pd2AuGa", "space_group": "P4/mmm", "property": "optical response and colour of a metal", "method": {"name": "r²SCAN", "program": "dft", "known_error": "In our tests on 21 metals, its reflectance near 633 nm missed the measured one by 4 percentage points in the median, but by 19 to 28 in copper, TiN and AuAl₂, and in an earlier test by 38 in VN."}, "notes": ["The spectrum is that of independent particles, without local fields or spin–orbit coupling. The free electrons' damping isn't calculated, but taken as 0.1 eV. The transitions between bands are smeared by 0.1 eV, and their lifetimes, which would smooth peaks and dips, are left out.", "A reflectance is a flat surface's at normal incidence, and the colour is that of its mirror reflection in daylight. They and ε are means over polarisations. The film is free-standing and has that mean ε, and the sunlight is AM1.5G. The sphere is far smaller than the wavelength, and a value for a range is a mean over photon energy.", "r²SCAN puts the filled d bands of Au too high, so any transitions from them begin too low, in a true metal by some tenths of an eV.", "The lowest plasmon is taken as the first energy at which ε₁ rises through zero with an ε₂ under 2, or under 5 if that zero is sharp."], "structure": {"cell": {"a": 4.019, "c": 3.799}, "sites": [["Pd", "2e", 0, 0.5, 0.5], ["Au", "1a", 0, 0, 0], ["Ga", "1c", 0.5, 0.5, 0]], "relaxed_in": "r²SCAN", "starting_structure": "a calculated one from the Alexandria database"}, "values": {"unscreened_plasma_energy_of_free_electrons_eV": 2.83, "least_unscreened_plasma_energy_over_polarisations_eV": 2.55, "polarisation_of_plasmon_and_onset": "along c", "lowest_plasmon_eV": null, "interband_onset_eV": null, "reflectance_percent": {"450 nm": 57, "550 nm": 65, "633 nm": 67, "650 nm": 67}, "permittivity_at_633_nm": {"ε1": -11, "ε2": 30}, "interband_ε2": {"0.5 eV": 37, "0.75 eV": 29, "1 eV": 36, "1.25 eV": 60, "1.5 eV": 54, "2 eV": 29, "3 eV": 13, "5 eV": 6.0}, "plasmonic_quality_−ε1/ε2_at_633_nm": 0.35, "colour_CIELAB": {"L*": 84, "a*": -1, "b*": 6, "C*": 6}, "sunlight_absorbed_by_an_opaque_piece_percent": 37, "daylight_through_a_10_nm_film_percent": 18, "width_of_hyperbolic_range_eV": 0.0, "absorption_of_a_small_sphere_in_water_um2_per_um3": {"400 to 700 nm": 14, "700 to 1350 nm": 2.4}, "mean_interband_ε2_from_800_to_2500_nm": 43}, "ground_state": {"method": "r²SCAN", "program": "dft", "energy_above_hull_meV_per_atom": 50, "magnetic_order": "none"}, "notes_on_the_results": {"notes": ["The free electrons' plasma energy is 2.83 eV (2.6 across c and 3.3 along c). The plasmon is given for light polarised along c, where the crystal conducts best. That polarisation's ε₁ first rises through zero at 0.39 eV, but with an ε₂ of 63 that is too damped to count as a plasmon. That polarisation has no plasmon up to 24 eV.", "Up to 8 eV, the mean ε₂ of the transitions between bands has a local peak of 60 at 1.3 eV. For light polarised along c, the ε₂ of the transitions between bands is already over 1 at 0.3 eV, the lowest energy that is looked at, so no onset is given.", "At 633 nm, depending on the polarisation, it reflects 64% across c and 72% along c, a contrast of 8 points.", "The absorption of a small sphere of it in water has no strong, clear peak between 0.5 and 5 eV, but rises to 72 μm² per μm³ by 5 eV. The sphere's plasmon needs ε₁ near −3.5 and a small ε₂.", "From 5.88 eV to 6.21 eV, ε₁ is negative for one polarisation and positive for another, and that is the widest of several such stretches. But to count as hyperbolic it has to be larger in size than ε₂ in both, and no such range is 0.05 eV wide. Within that stretch it comes nearest at 5.93 eV, where ε is 0.21 + 6.3i across c and −0.18 + 5.6i along c."]}, "run_times": {"this_property": ["r²SCAN single point with independent-particle optics (4 atoms, 972 k-points, 66 bands, k·p interpolation between the k-points): 34 s on 4 vCPUs (AMD EPYC)."]}}